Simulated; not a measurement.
{"formula": "Rb5CoO2Se", "space_group": "P4/mmm", "property": "Bader charges", "method": {"name": "r²SCAN+rVV10, with Bader's analysis of the density", "program": "our DFT code", "known_error": "In our tests on over 100 crystals, our DFT code's and VASP's mean charges of an element differed by 0.01 e in the median, and by about 0.3 e at most, in perchlorates, where our DFT code's match a calculation with all the electrons."}, "notes": ["A Bader charge is not an oxidation state: in a salt it's usually smaller, and in an alloy it also counts how the atoms share the space.", "Our own script averages the atoms' charges, and gives any maximum of the density on a bond between two like atoms of a non-metal or metalloid to those atoms.", "The remaining notes are on the crystal's structure and ground state.", "Without a U, the gap in r²SCAN+rVV10 of a compound with moments on an open d shell can be several times too narrow.", "r²SCAN+rVV10 can choose the wrong magnetic order, or give one to a crystal that really has none."], "values": {"mean_charges_e": {"Rb": 0.77, "Co": 0.31, "O": -1.32, "Se": -1.52}, "mean_basin_volumes_Å3": {"Rb": 29.4, "Co": 32.4, "O": 16.8, "Se": 53.0}}, "structure": {"cell": {"a": 5.531, "c": 8.994}, "sites": [["Rb", "1a", 0, 0, 0], ["Rb", "4i", 0, 0.5, 0.2645], ["Co", "1b", 0, 0, 0.5], ["O", "2g", 0, 0, 0.3072], ["Se", "1c", 0.5, 0.5, 0]], "relaxed_in": "r²SCAN+rVV10", "starting_structure": "a calculated one from the Alexandria database"}, "ground_state": {"method": "r²SCAN+rVV10", "program": "our DFT code", "energy_above_hull_meV_per_atom": 0, "magnetic_order": "antiferromagnetic"}, "notes_on_the_results": {"notes": ["The basins leave out 3% of the cell, where the density is under 0.001 electrons per bohr³."]}, "run_times": {"this_property": ["Our DFT code, r²SCAN+rVV10 single point with Bader charges (18 atoms, 75 k-points, spin-polarised): 68 s on 16 vCPUs (Intel Xeon)."]}}